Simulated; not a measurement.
{"formula": "HfZrCo2Ir2Zn2", "space_group": "P-4m2", "property": "magnetic ground state among collinear orders", "method": {"name": "r²SCAN", "program": "dft", "known_error": "On metals of V to Ni other than oxides and halides in our tests, it told rightly whether a magnet has a net moment or is an antiferromagnet in 82 of 96, made strong magnets' net moments 14% too large on average, and gave moments to 13 of 22 that have no magnetic order. Its competing phases and elements may have used any of our builds. Put on one zero, their energies agreed within 0.13 meV per atom in nine of ten, but about one magnetic run in fifty ended in another state."}, "notes": ["The moments are spins alone, and a site's is that within a sphere whose radius is about 0.4 of its atom's shortest bond.", "The values with spin–orbit coupling rest on a further run, with no atom moved and the spins started along c. All the others leave it out.", "r²SCAN puts the magnetic metals Cr, Fe and Co too low in energy beside many of their compounds, so one that has been made can seem unstable, most of all where that element is among its competing phases.", "Plain r²SCAN's moments in the antiferromagnetic metals that we tested were about right where the measured ones are large, but 1 to 2 μB too high where those are about 2 μB or less. Plain r²SCAN also gives moments, small or large, to many metals that have no magnetic order."], "caution": "Some of these results are doubtful; see the notes after them.", "structure": {"cell": {"a": 4.402, "c": 6.12}, "sites": [["Hf", "1a", 0, 0, 0], ["Zr", "1c", 0.5, 0.5, 0.5], ["Co", "2g", 0, 0.5, 0.2481], ["Ir", "2g", 0, 0.5, 0.7521], ["Zn", "1b", 0.5, 0.5, 0], ["Zn", "1d", 0, 0, 0.5]], "relaxed_in": "r²SCAN", "starting_structure": "a calculated one from the Open Quantum Materials Database"}, "values": {"magnetic_order": "antiferromagnetic", "kind_of_order_is_decided_in_this_method": true, "net_moment_μB_per_formula_unit": 0.0, "site_moments_μB": {"Co": [1.28, -1.28]}, "with_spin_orbit": {"sizes_of_spin_moments_μB": {"Co": 1.3}}, "without_it_on_the_same_k_points": {"sizes_of_spin_moments_μB": {"Co": 1.31}}, "list_of_orders": [{"order": "the ground state's order (spins opposed in half of the Co–Co pairs at 4.35 Å, 3/4 at 4.39 Å and all at 6.14 Å)", "energy_meV_per_magnetic_atom": -62}, {"order": "spins opposed in half of the Co–Co pairs at 4.35 Å, 3/4 at 4.39 Å and half at 6.14 Å", "energy_meV_per_magnetic_atom": -59}, {"order": "spins opposed in all of the Co–Co pairs at 4.35 Å, half at 4.39 Å and none at 6.14 Å", "energy_meV_per_magnetic_atom": -53}, {"order": "spins opposed in half of the Co–Co pairs at 4.35 Å, 3/4 at 4.39 Å and none at 6.14 Å", "energy_meV_per_magnetic_atom": -50}, {"order": "parallel spins (1.0 μB on Co)", "energy_meV_per_magnetic_atom": 0}]}, "ground_state": {"method": "r²SCAN", "program": "dft", "energy_above_hull_meV_per_atom": 104}, "notes_on_the_results": {"notes": ["By their coarse meshes of k-points, the list's energies can be several meV off.", "Spins are opposed in half of the Co–Co pairs at 4.35 Å and in half at 4.38 Å. The spins form (111) layers 1.4 Å apart, two up and two down.", "This is the lowest state found from ten collinear starts. The list's distances and energies, per Co, are from rougher runs with fewer k-points, on the structure relaxed from parallel spins. With the two compared states relaxed and with the full k-points, this state lies 54 meV per Co below parallel spins. The list leaves out further states, from −42 up."]}}